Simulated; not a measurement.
{"formula": "CH2N5Rb", "space_group": "Pnma", "property": "electric field gradients and quadrupole couplings", "method": {"name": "r²SCAN+rVV10", "program": "dft", "known_error": "In our tests on 74 crystals, 83 quadrupole couplings of various elements lay typically 10% from the measured ones, and within 25% four times in five, though small ones can be far off."}, "notes": ["The gradients are for atoms at rest. Vzz is the tensor's principal value of largest size. A coupling is the size of eQVzz/h, for the isotope's tabulated quadrupole moment Q (Stone, IAEA, INDC(NDS)-0833, 2021). A site's number counts its element's sites in the structure's order.", "Our tests had no ²H, and no ¹⁴N in a molecule. Where water or a CH₃, NH₃ or NH₄ group turns, a measured coupling is an average, and can be far smaller.", "The remaining notes are on the crystal's structure and ground state.", "The gap in r²SCAN+rVV10 is typically 20 to 30% too narrow, by our tests."], "caution": "Some of these results are doubtful; see the notes after them.", "values": {"sites": {"Rb": {"Vzz_1e21_V_per_m2": 1.88, "asymmetry": 0.64, "isotope": "87Rb", "quadrupole_coupling_size_MHz": 6.07, "highest_NQR_line_MHz": 3.23}, "C": {"Vzz_1e21_V_per_m2": 1.61, "asymmetry": 0.08}, "N1": {"Vzz_1e21_V_per_m2": -8.17, "asymmetry": 0.39, "Vzz_axis": "at 73° to the line to its nearest atom, an H", "isotope": "14N", "quadrupole_coupling_size_MHz": 4.04, "highest_NQR_line_MHz": 3.42}, "N2": {"Vzz_1e21_V_per_m2": -8.14, "asymmetry": 0.66, "Vzz_axis": "at 53° to its shortest bond (to N)", "isotope": "14N", "quadrupole_coupling_size_MHz": 4.02, "highest_NQR_line_MHz": 3.68}, "N3": {"Vzz_1e21_V_per_m2": -6.77, "asymmetry": 1.0, "isotope": "14N", "quadrupole_coupling_size_MHz": 3.35, "highest_NQR_line_MHz": 3.34}, "H": {"Vzz_1e21_V_per_m2": 3.3, "asymmetry": 0.17, "isotope": "2H", "quadrupole_coupling_size_MHz": 0.228, "highest_NQR_line_MHz": 0.18}}}, "structure": {"cell": {"a": 7.227, "b": 6.769, "c": 8.946}, "sites": [["Rb", "4c", 0.0171, 0.25, 0.2005], ["C", "4c", 0.2178, 0.25, 0.7397], ["N", "4c", 0.2353, 0.25, 0.8923], ["N", "8d", 0.1842, 0.1539, 0.5155], ["N", "8d", 0.2051, 0.0859, 0.6563], ["H", "8d", 0.205, 0.6239, 0.4311]], "relaxed_in": "r²SCAN+rVV10", "starting_structure": "a calculated one from the Materials Project"}, "ground_state": {"method": "r²SCAN+rVV10", "program": "dft", "energy_above_hull_meV_per_atom": 85, "magnetic_order": "none"}, "notes_on_the_results": {"notes": ["By Löwdin's projections, N1's p orbital along the axis of Vzz holds 1.73 electrons, and the two across it 1.27 each on average; N2's p orbital along the axis of Vzz holds 1.48 electrons, and the two across it 1.10 each on average; N3's p orbital along the axis of Vzz holds 1.54 electrons, and the two across it 1.18 each on average. These counts move charge from anions to cations, so they compare only between sites with like neighbours, and to about 0.03 electron. In our tests such counts followed large changes of a gradient, but not always those of about 10%.", "Where the asymmetry is near 1, Vzz's sign and axis say little."]}, "run_times": {"this_property": ["r²SCAN+rVV10 single point with electric field gradients (36 atoms, 96 k-points): 14 s on 16 vCPUs (Intel Xeon).", "r²SCAN+rVV10 single point (36 atoms, 96 k-points): 19 s on 16 vCPUs (Intel Xeon).", "Together these used 8.8 vCPU-minutes."]}}